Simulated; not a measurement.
{"formula": "Nb2Te4O13", "space_group": "P-1", "property": "spin–orbit splittings at the band edges", "method": {"name": "r²SCAN with spin–orbit coupling", "program": "dft", "known_error": "In our tests on 11 semiconductors with no atom heavier than tellurium, r²SCAN's split-off energies were typically 5% under the measured ones (in Carrier and Wei, arXiv:cond-mat/0403409), while its gaps are usually too narrow, and its spin splittings have had only one test against measurement (Sakano et al., arXiv:1205.3005)."}, "notes": ["The bands, and so the gap, were made self-consistent with spin–orbit coupling, with no atom moved.", "The crystal has an inversion, which with time reversal keeps every level twofold, so no band's spins are split.", "Coordinates of k are in the reciprocal axes of the conventional cell.", "The remaining notes are on the crystal's structure and ground state.", "In a wide-gap oxide of Ti, V, Nb, Ta, Mo or W, the gap in r²SCAN is typically 0 to 15% below the measured edge of absorption, by our tests."], "structure": {"cell": {"a": 7.586, "b": 12.783, "c": 12.829, "alpha": 115.98, "beta": 90.2, "gamma": 90.25}, "sites": [["Nb", "2i", 0.1051, 0.2815, 0.4652], ["Nb", "2i", 0.1426, 0.7991, 0.9626], ["Nb", "2i", 0.3577, 0.2076, 0.0486], ["Nb", "2i", 0.3943, 0.7028, 0.5269], ["Te", "2i", 0.0505, 0.2353, 0.7122], ["Te", "2i", 0.1223, 0.4677, 0.2988], ["Te", "2i", 0.1281, 0.9859, 0.7988], ["Te", "2i", 0.2006, 0.5469, 0.0101], ["Te", "2i", 0.2875, 0.9468, 0.4813], ["Te", "2i", 0.3747, 0.5523, 0.724], ["Te", "2i", 0.3786, 0.0504, 0.2412], ["Te", "2i", 0.473, 0.2675, 0.8097], ["O", "2i", 0.0397, 0.5098, 0.1004], ["O", "2i", 0.0579, 0.424, 0.6212], ["O", "2i", 0.0631, 0.9286, 0.1102], ["O", "2i", 0.1056, 0.3826, 0.3856], ["O", "2i", 0.1125, 0.8791, 0.8687], ["O", "2i", 0.1255, 0.8994, 0.3511], ["O", "2i", 0.1258, 0.2454, 0.0712], ["O", "2i", 0.1281, 0.7536, 0.561], ["O", "2i", 0.1345, 0.1909, 0.5587], ["O", "2i", 0.1343, 0.7029, 0.0576], ["O", "2i", 0.1891, 0.1427, 0.3301], ["O", "2i", 0.1903, 0.641, 0.8234], ["O", "2i", 0.1916, 0.1393, 0.7529], ["O", "2i", 0.2911, 0.3409, 0.768], ["O", "2i", 0.3129, 0.5637, 0.3861], ["O", "2i", 0.3203, 0.0641, 0.8979], ["O", "2i", 0.3522, 0.6158, 0.6189], ["O", "2i", 0.3668, 0.1177, 0.136], ["O", "2i", 0.3731, 0.3295, 0.5016], ["O", "2i", 0.3736, 0.5991, 0.1476], ["O", "2i", 0.3811, 0.7946, 0.4333], ["O", "2i", 0.3759, 0.8316, 0.9937], ["O", "2i", 0.396, 0.3086, 0.9623], ["O", "2i", 0.4337, 0.8496, 0.6748], ["O", "2i", 0.4373, 0.3495, 0.1906], ["O", "2i", 0.4456, 0.9986, 0.4022]], "relaxed_in": "r²SCAN", "starting_structure": "a measured one from the Crystallography Open Database"}, "values": {"r²SCAN_gap_without_the_coupling_eV": 3.05, "r²SCAN_gap_with_the_coupling_eV": 3.02, "valence_top_at": "near k = (0.46, −0.15, 0.29)", "conduction_bottom_at": "Γ", "valence_spin_splitting_meV": 0, "valence_spin_splitting_coefficient_α_eV_Å": 0, "conduction_spin_splitting_meV": 0, "conduction_spin_splitting_coefficient_α_eV_Å": 0}, "ground_state": {"method": "r²SCAN", "program": "dft", "energy_above_hull_meV_per_atom": 0, "magnetic_order": "none"}, "notes_on_the_results": {"notes": ["Without the coupling, neither edge is a threefold level that lies clear of the other bands, so no split-off energy is given."]}, "run_times": {"this_property": ["r²SCAN+SOC single point with band energies (76 atoms, 12 k-points, with a search for the band edges over many further k-points): 2.3 min on 16 vCPUs (AMD EPYC)."]}}